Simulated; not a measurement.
{"formula": "BaCaCuSi3", "space_group": "Fmmm", "property": "orbital make-up of the electronic states", "method": {"name": "r²SCAN, with Löwdin's projections of the states", "program": "our DFT code", "known_error": "In our tests on 61 crystals, our DFT code and VASP agreed within 0.05 eV on a centre and 1 point on a share nine times in ten, but another choice of orbitals often changes a share by 10 to 60% of itself, and typically moves a centre by 0.1 eV, or by 0.3 for an early metal's d and 0.7 for a metal's p."}, "notes": ["Our DFT code projects the states on free atoms' orbitals, made orthogonal by Löwdin's method, and our own script averages over energy, so counts and shares are approximate.", "A shell's centre is the mean energy of the middle 80% of its filled states, over all its element's atoms, and its marks are the means around their 10% and 90% points. Its count includes its share of the bonds, so a formally empty shell has one too.", "Energies are from the Fermi level, and states are counted down to −12 eV, or −17 for Ba 5p and Si 3p. A shell may have gaps between its marks, so its centre is a mean and needn't be a level. Weight in a distant band can pull a mark far out, and the centre too.", "Densities of states are of both spins, and are converged to about 5%, except beside narrow peaks and in dips. Those at the Fermi level are averaged over about 0.1 eV, so beside a steep edge they take in its tail.", "The rest of the states lies in shells that aren't named, such as most elements' outer s, or in no orbital, as between the atoms. Most metals' empty p shells aren't projected on, so their neighbours' counts and shares take in part of that weight.", "The empty d shells of Ba and Ca are projected on for the shares, and not for the counts.", "The d shells of Ba and Ca are wide enough to take in part of the neighbours' states, so their weight at the Fermi level can be too high.", "These states are calculated without spin–orbit coupling, which would split Ba 5p."], "structure": {"cell": {"a": 8.159, "b": 9.39, "c": 14.376}, "sites": [["Ba", "8f", 0.25, 0.25, 0.25], ["Ca", "8h", 0, 0.2416, 0], ["Cu", "8i", 0, 0, 0.3354], ["Si", "8i", 0, 0, 0.1616], ["Si", "16n", 0.2441, 0, 0.419]], "relaxed_in": "r²SCAN", "starting_structure": "a calculated one from the Open Quantum Materials Database"}, "values": {"filled_shells": {"Ba 5p": {"electrons_per_atom": 6.0, "centre_eV": -13.47, "lower_mark_eV": -13.7, "upper_mark_eV": -12.1}, "Cu 3d": {"electrons_per_atom": 9.8, "centre_eV": -3.37, "lower_mark_eV": -4.0, "upper_mark_eV": -2.5}, "Si 3p": {"electrons_per_atom": 3.5, "centre_eV": -2.92, "lower_mark_eV": -7.1, "upper_mark_eV": -0.8}}, "states_at_the_fermi_level_per_eV_per_atom": 0.17, "mean_states_per_eV_per_atom_in_ranges_from_the_fermi_level": {"−1.5 to 0 eV": 0.38, "−0.3 to 0 eV": 0.14, "0 to 0.3 eV": 0.27, "0 to 1.5 eV": 0.34}, "shares_at_the_fermi_level_percent": {"Si 3p": 40, "Ba 5d": 31, "Ca 3d": 14, "Cu 3d": 3, "the rest": 13}, "states_at_the_fermi_level_per_eV_per_atom_of_its_element": {"Ba 5d": 0.31, "Ca 3d": 0.14, "Cu 3d": 0.028, "Si 3p": 0.13}}, "ground_state": {"method": "r²SCAN", "program": "our DFT code", "energy_above_hull_meV_per_atom": 49, "magnetic_order": "none"}, "notes_on_the_results": {"notes": ["Within 1.5 eV of the Fermi level the density of states, per eV and atom and averaged over about 0.1 eV, is highest (0.67) at −0.80 eV. It stays above half of that from −1.13 to −0.38 eV. Within 1.5 eV of the Fermi level it is lowest (0.12) at −0.10 eV."]}, "run_times": {"this_property": ["Our DFT code, r²SCAN single point with density of states, 2 runs (12 atoms, 7×7×7 k-mesh, 12×12×12 k-mesh for the density of states): 64 to 95 s each on 16 vCPUs (Intel Xeon).", "Of these, the runs added for the analysis of the shells (methods run: r²SCAN) used 17 vCPU-minutes.", "Of these, the runs added for the analysis of the Fermi level (methods run: r²SCAN) used 25 vCPU-minutes.", "A calculation may also rest on runs that weren't added for it."]}}